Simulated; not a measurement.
{"formula": "Ti6TaRh5", "space_group": "Immm", "property": "plasma frequency and Fermi velocity", "method": {"name": "r²SCAN", "program": "The DFT code and BoltzTraP2 26.3.1", "known_error": "In our tests on 28 metals, its plasma frequencies missed the measured ones by 13% in the median and were mostly too high, most of all in the magnets Fe and FeSn, at 1.7 and 2.6 times the measured."}, "notes": ["BoltzTraP2 interpolated the bands from 3775 irreducible k-points. The sums over the Fermi surface are at 300 K, without spin–orbit coupling. The plasma frequency is Drude's, unscreened. All electrons are taken to have one mean free path λ, which isn't calculated. Correlations that make electrons heavier are left out."], "structure": {"cell": {"a": 4.34, "b": 6.376, "c": 13.016}, "sites": [["Ti", "4g", 0, 0.2504, 0], ["Ti", "8l", 0, 0.2507, 0.333], ["Ta", "2b", 0, 0.5, 0.5], ["Rh", "2c", 0.5, 0.5, 0], ["Rh", "4i", 0, 0, 0.1712], ["Rh", "4j", 0.5, 0, 0.3341]], "relaxed_in": "r²SCAN", "starting_structure": "a calculated one from the Alexandria database"}, "values": {"plasma_frequency_eV": 3.6, "rms_fermi_velocity_1e5_m_per_s": 3.32, "resistivity_times_mean_free_path_1e-16_ohm_m2": 13.6, "lowest_plasma_frequency_eV": 2.83, "highest_plasma_frequency_eV": 4.59, "resistivity_times_mean_free_path_along_best_axis_1e-16_ohm_m2": 8.54, "resistivity_times_mean_free_path_along_worst_axis_1e-16_ohm_m2": 21.7}, "ground_state": {"method": "r²SCAN", "program": "dft", "energy_above_hull_meV_per_atom": 18, "magnetic_order": "none"}, "notes_on_the_results": {"notes": ["The plasma frequency is 4.59 eV along b, 3.13 along a and 2.83 along c, with a root mean square of 3.60. On their own k-mesh, these sums have 0.68 states per eV and atom at the Fermi level.", "The resistivity times λ is 8.54 × 10⁻¹⁶ Ω m² along b, 17.4 along a and 21.7 along c, with a harmonic mean of 13.6."]}, "run_times": {"this_property": ["r²SCAN single point with band energies, 13 runs (12 atoms, 243 k-points): from 9 s (bands at 77 k-points) to 29 s (bands at 944 k-points) on 16 vCPUs (AMD EPYC), summing to 4.6 min.", "BoltzTraP2, band interpolation and Boltzmann transport, 4 runs (12 atoms, 10 bands): from 4 s (77 irreducible k-points) to 11 s (1,331 irreducible k-points) on 4 vCPUs (Intel Xeon), summing to 24 s.", "BoltzTraP2, band interpolation and Boltzmann transport (12 atoms, 10 bands, 3,775 irreducible k-points): 46 s on 32 vCPUs (AMD EPYC).", "Together these used 99 vCPU-minutes."]}}